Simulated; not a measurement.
{"formula": "Fe2Si", "space_group": "P-3m1", "property": "dilute substitutional solute", "of": {"solute": "B", "on_the_site_of": "Si"}, "method": {"name": "r²SCAN supercell, relaxed in a fixed cell and corrected for its strain", "program": "dft", "known_error": "In pure non-magnetic metals, plain r²SCAN missed 22 measured heats of solution by 0.13 eV on average and up to 0.5, 32 changes of volume by 0.6 Å³ and up to 3.8, with transition metals' the worst, and 18 bindings with a vacancy by 0.07 eV and up to 0.2, and all three heats at saturation were 0.3 to 0.7 eV too high; no compound was checked; no magnet was checked in this functional."}, "notes": ["One atom of B took the place of one of Si in an antiferromagnetic supercell of 84 atoms that repeats every 10.3 Å, and the atoms were relaxed in the fixed cell.", "The remaining notes are on the crystal's structure and ground state.", "r²SCAN puts the magnetic metals Cr, Fe and Co too low in energy beside many of their compounds, so one that has been made can seem unstable, most of all where that element is among its competing phases.", "r²SCAN can give a metal moments that are too large, or that the real one lacks, and can choose the wrong order."], "values": {"replaces": "Si", "heat_of_solution_from_its_element_eV": 1.26, "chemical_potential_of_the_replaced_atom_for_that_heat_from_its_element_eV": -0.39, "heat_of_solution_at_saturation_eV": 1.92, "change_of_volume_Å3_per_solute_atom": -2.6}, "structure": {"cell": {"a": 3.898, "c": 4.813}, "sites": [["Fe", "1a", 0, 0, 0], ["Fe", "1b", 0, 0, 0.5], ["Fe", "2d", "1/3", "2/3", 0.1789], ["Si", "2d", "1/3", "2/3", 0.6797]], "relaxed_in": "r²SCAN", "starting_structure": "a calculated one from the Materials Project"}, "ground_state": {"method": "r²SCAN", "program": "dft", "energy_above_hull_meV_per_atom": 28, "magnetic_order": "antiferromagnetic"}, "notes_on_the_results": {"notes": ["Its heat of solution on Si is 1.26 eV, counted from α-rhombohedral B (space group R-3m). By these energies the host lies above a mixture of other phases, and so can't grow in equilibrium. The conditions that those would set stand in for its growth, with a chemical potential, counted from the element at 0 K, of −0.39 eV for Si. At saturation the heat on Si is 1.92 eV, with chemical potentials, counted from the elements at 0 K, of −0.66 eV for B and −0.39 eV for Si, in equilibrium with solid Fe₃Si from our own calculations, solid FeSi from the Materials Project and solid Fe₆Si₂B (structure by analogy). That heat depends on how stable solid Fe₃Si and solid Fe₆Si₂B really are, for which only a predicted structure was used. The higher the heat at saturation, the less dissolves there. The other elements' sites weren't calculated, and may be cheaper. The host lies 28 meV per atom above its competing phases of other formulas, and is taken as level with them for the chemical potentials, which is a convention: setting them by the host and some of those phases could move a heat by many times that much.", "Relaxing moves the nearest atoms: 11 Fe by 0.05 Å inwards on average. The B ends 0.32 Å off the site, and as nearest neighbours has 11 Fe at 2.08 to 2.66 Å. By the cell's stress and the host's bulk modulus, each atom of B would shrink the crystal by 2.6 Å³, or 25% of a mean atom's volume. The B itself has next to no moment. The cell has a net moment of 1.53 μB.", "No site between the atoms was calculated, and B usually prefers one in a metal. The cell was relaxed again after the B had been pushed 0.3 Å off its place, so that no symmetry could hold it. That gained no more than 0.02 eV. A lower form may still have been missed. Zero-point motion and the entropy of vibrations are left out."]}, "run_times": {"this_property": ["Choice of a supercell: 2 s on 16 vCPUs (AMD EPYC).", "r²SCAN single point (12 atoms, 1,260 k-points, spin-polarised): 83 s on 16 vCPUs (AMD EPYC).", "r²SCAN single point, 2 runs (12 atoms, 1,260 k-points, spin-polarised): 97 s to 1.8 min each on 16 vCPUs (AMD EPYC).", "r²SCAN single point (84 atoms, 180 k-points, spin-polarised): 16 min on 32 vCPUs (Intel Xeon).", "r²SCAN relaxation in a fixed cell, 3 runs (84 atoms, 3×3×3 k-mesh, spin-polarised): from 5.2 min (4 steps) to 8.7 min (7 steps) on 16 vCPUs (AMD EPYC), summing to 21 min.", "Together these used 16 vCPU-hours.", "Its runs, timed or not, include those on the perfect crystal, but not any shared ones behind its elements' energies and its competing phases."]}}